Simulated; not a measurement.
{"title": "Na dissolved in Ti", "series": ["Guests in Ti, on the host's site", "Na in elemental metals, on the host's site"], "method": "Plane-wave PAW DFT in our DFT code, in a neutral periodic cell of the ideal crystal, of fixed size, at 0 K, with no zero-point energy or spin–orbit coupling. The learned potential PET-OMat-S 1.0 proposed starting structures, and gives none of the values. r²SCAN relaxed them with quicker settings: a 2×2×2 k-mesh, a smearing of 0.2 eV, coarser grids, larger cores for a host's late metals, and plane waves that fade out around 390 eV. r²SCAN's energies are single points at those structures, on a 6×6×5 mesh (interpolated from a coarser one) with that cutoff at 390 eV and a search for lower electronic and magnetic states, and are extrapolated from a smearing of 0.1 eV to none. PBEsol, RPBE and optB86b-vdW gave single points on the coarse mesh, with spin only where r²SCAN has moments and with those structures stretched to each one's own lattice, and take r²SCAN's correction for the mesh.", "definitions": "A solution energy is that of putting one guest atom in the crystal, and is positive where that costs energy. The guest comes from body-centred cubic Na. A removed host atom joins the host. A relaxation volume is by how much the defect would swell the crystal at a fixed shape (which the bulk modulus also assumes), from the cell's pressure. The strain energy is roughly what that swelling would take off the solution energy, and hasn't been taken off. A route's highest saddle includes the making of any vacancy, and so is its activation energy in equilibrium, along its easiest direction. Routes and sites that aren't listed aren't compared, and may be lower.", "known_errors": "These solution energies haven't been checked against measurements. In metals, solutes' activation energies by vacancies were on average 6% off the measured ones, and their differences 74%. That misses our mark for the differences. In tests, a final mesh 1.6 times as dense moved 9 solution energies by 0.03 eV on average (0.9% of their size, and 0.06 eV at most). Cells of twice the size moved 15 solution energies by 0.05 eV on average (1.4% of their size, and 0.19 eV at most). VASP in our DFT code's place moved 9 solution energies by 0.01 eV on average (0.3% of their size, and 0.03 eV at most).", "doubts": ["Some of these results are doubtful; see the notes after them."], "host": {"name": "Ti", "structure": "hexagonal close-packed", "space_group": "P6_3/mmc (194)", "r²SCAN lattice constants, Å": [2.936, 2.936, 4.639], "r²SCAN bulk modulus, GPa": 117, "supercell": "96 sites, at least 11.74 Å from their images"}, "sites": {"on the Ti site": {"solution energy, eV": {"r²SCAN": 2.46, "PBEsol": 2.42, "RPBE": 2.35, "optB86b-vdW": 2.36}, "agreement": "r²SCAN, PBEsol, RPBE and optB86b-vdW put it from 2.35 to 2.46 eV, a spread of 4% of r²SCAN's value.", "in r²SCAN": {"guest's nearest atoms' distances, Å": {"Ti": [2.94, 2.94, 2.94, 2.94, 2.94, 2.94, 2.99, 2.99, 2.99, 2.99, 2.99, 3.0]}, "guest's moment, μB": 0.0, "relaxation volume, Å³": 5.2, "those distances in the perfect crystal, Å": {"Ti": [2.87, 2.87, 2.87, 2.87, 2.87, 2.87, 2.94, 2.94, 2.94, 2.94, 2.94, 2.94]}, "guest's distance from the site, Å": 0.0, "largest move of a host atom, Å": 0.09, "strain energy of the fixed cell, eV": 0.01, "atoms around the guest (x y z from it, Å)": "Ti -1.52 -0.88 -2.36; Ti 0.00 1.76 2.36; Ti 0.00 1.76 -2.36; Ti -1.52 -0.88 2.36; Ti 1.53 -0.88 2.36; Ti 1.53 -0.88 -2.36; Ti 1.47 -2.61 0.00; Ti 1.52 2.58 0.00; Ti 2.99 0.03 0.00; Ti -1.47 -2.61 0.00; Ti -2.99 0.03 0.00; Ti -1.53 2.58 0.00"}}}, "compared": {"each route's highest saddle over the guest on its lowest site, eV": {"by vacancies": {"r²SCAN": 2.63, "PBEsol": 2.53, "RPBE": 2.45, "optB86b-vdW": 2.51}}}, "notes_on_the_results": {"doubts": ["The route by vacancies has doubts, which its own record lists."]}, "run_times": ["r²SCAN relaxation of the perfect supercell, in our DFT code (96 atoms): 96 s on 16 vCPUs (AMD EPYC).", "r²SCAN single points at the full cutoff, on the fine mesh with a search for lower electronic states, and on the coarse mesh, in our DFT code, 2 runs (96 atoms): 514 to 2,789 s each on 16 vCPUs (AMD EPYC, Intel Xeon).", "single points in PBEsol, RPBE, optB86b-vdW, in our DFT code, 2 runs (96 atoms): 118 to 465 s each on 8 vCPUs (AMD EPYC, Intel Xeon).", "relaxations of a reference crystal or molecule in each functional, in our DFT code, 4 runs (2 atoms): 6 to 18 s each on 8 vCPUs (AMD EPYC).", "a search for single sites' forms with the learned potential PET-OMat-S 1.0, which only proposes structures (96 atoms): 65 s on 4 vCPUs (AMD EPYC).", "r²SCAN relaxations of one site, in our DFT code (96 atoms): 321 s on 8 vCPUs (Intel Xeon)."]}